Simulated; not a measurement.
{"formula": "Ti4GaC2", "space_group": "Cmcm", "property": "relaxed structure and formation energy", "method": {"name": "r²SCAN", "program": "dft", "known_error": "On alloys and other crystals with few anions or none in our tests, it missed measured formation enthalpies by 0.05 eV per atom and volumes by 1.5% on average. Its competing phases and elements may have used one too. Put on one zero, their energies agreed within 0.13 meV per atom in nine of ten, but about one magnetic run in fifty ended in another state."}, "notes": ["A learned potential took the relaxation's first steps, and DFT finished it. No distortion of lower symmetry was looked for, except any that an order of spins or orbitals brings, so the crystal may be unstable against one.", "The hull is built from a list of measured and predicted phases of these elements, in the same method. Most of those were relaxed by a learned potential and then loosely by DFT, which in a few left the potential's cell as it was.", "In our tests the cohesive energies of 22 transition metals missed by 0.4 eV per atom on average, and a compound carries its elements' errors in proportion.", "The states at the Fermi level are averaged over about 0.1 eV.", "A label such as Ti1 counts that element's sites, in the structure's order.", "The formation energy is relative to ω-Ti (lower in r²SCAN than its usual form), α-Ga and graphite.", "Our list of phases has no other structure of this formula, so none was compared."], "values": {"formation_energy_eV_per_atom": -0.805, "energy_above_hull_meV_per_atom": 36, "cohesive_energy_eV_per_atom": 6.06, "band_gap_eV": 0.0, "states_at_fermi_level_per_eV_per_atom": 0.5, "unenhanced_sommerfeld_coefficient_mJ_per_K2_per_mol_of_atoms": 1.18, "density_g_per_cm3": 5.21, "volume_Å3_per_atom": 12.99, "magnetic_order": "none", "dimensions_of_bonding": 3, "is_polar": false, "nearest_neighbours_Å": {"Ti–C": 2.1, "Ti–Ga": 2.58}, "neighbours": {"Ti1": "4 C at 2.21 Å, 12 Ti at 2.95 to 3.29 Å and 2 Ga at 2.99 Å", "Ti2": "2 C at 2.17 Å (151° apart), 2 Ga at 2.58 Å and 10 Ti (4 at 2.90, 2 at 3.15 and 4 at 3.29 Å) [1 more Ga at 3.20 Å]", "Ti3": "3 C (2 at 2.10 and 1 at 2.12 Å), 2 Ga at 2.63 Å and 10 Ti at 2.79 to 3.21 Å", "Ga": "8 Ti (2 at 2.58, 4 at 2.63 and 2 at 2.99 Å)", "C": "6 Ti at 2.10 to 2.21 Å [CTi₆ octahedron, angles 83 to 97°]"}, "shortest_distances_of_other_pairs_Å": {"Ga–Ga": 3.15}, "lowest_mixture_of_other_formulas": [{"formula": "Ti3GaC", "space_group": "Cmcm", "share_of_atoms": 0.595, "formation_energy_eV_per_atom": -0.757, "structure_is_from": "OQMD"}, {"formula": "Ti6C5", "space_group": "C2/m", "share_of_atoms": 0.262, "formation_energy_eV_per_atom": -0.984, "structure_is_from": "Alexandria"}, {"formula": "Ti3GaC2", "space_group": "P6_3/mmc", "share_of_atoms": 0.143, "formation_energy_eV_per_atom": -0.925, "structure_is_by_analogy": true}], "energy_above_that_mixture_meV_per_atom": 36}, "structure": {"cell": {"a": 3.151, "b": 10.484, "c": 11.01}, "sites": [["Ti", "4a", 0, 0, 0], ["Ti", "4c", 0, 0.4163, 0.25], ["Ti", "8f", 0, 0.259, 0.6043], ["Ga", "4c", 0, 0.1106, 0.25], ["C", "8f", 0, 0.3652, 0.0593]], "relaxed_in": "r²SCAN", "before_relaxation": {"source": "a calculated one from the Alexandria database", "space_group": "Cmcm", "cell": {"a": 3.16, "b": 10.517, "c": 11.077}, "sites": [["Ti", "4a", 0, 0, 0], ["Ti", "4c", 0, 0.4153, 0.25], ["Ti", "8f", 0, 0.2588, 0.6035], ["Ga", "4c", 0, 0.111, 0.25], ["C", "8f", 0, 0.3656, 0.0595]]}}, "notes_on_the_results": {"notes": ["Through its 4 C, Ti1 shares edges with 4 Ti, and corners with 12 Ti (Ti–C–Ti 95 to 176°). Through its 2 C, Ti2 shares corners with 10 Ti (Ti–C–Ti 86 to 163°). Through its 3 C, Ti3 shares edges with 3 Ti, and corners with 9 Ti (Ti–C–Ti 86 to 176°). That count leaves out Ga.", "No lower state came from starting with parallel or opposed spins."]}, "run_times": {"relaxation_and_ground_state": ["The learned potential PET-MAD, first guess at the structure, which DFT may not use (14 atoms): 15 s on 4 vCPUs (AMD EPYC).", "r²SCAN single point, 6 runs (14 atoms): from 9 s (192 k-points, light settings) to 34 s (192 k-points, spin-polarised, light settings) on 4 vCPUs (AMD EPYC), summing to 1.9 min.", "r²SCAN single point, 5 runs: from 9 s (14 atoms, 576 k-points) to 31 s (28 atoms, 96 k-points, spin-polarised, light settings) on 16 vCPUs (AMD EPYC), summing to 1.8 min.", "r²SCAN relaxation (14 atoms, 240 k-points, 5 steps): 9 s on 16 vCPUs (AMD EPYC).", "r²SCAN single point with band energies (14 atoms, 324 k-points, bands at 240 k-points): 15 s on 16 vCPUs (AMD EPYC).", "Together these used 44 vCPU-minutes."]}}